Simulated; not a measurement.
{"step": "Si–Si + HF → Si–F + H–Si", "site": "a vacancy of O", "place": "1.3 Å into the amorphous SiO₂ from interface 2, amorphous InGaZnO₄ over amorphous SiO₂", "stack": "amorphous SiO₂ on amorphous InGaZnO₄", "series": ["the reactions of one O vacancy (at O99, a vacancy of O) in a stack of amorphous SiO₂ on amorphous InGaZnO₄, by the reagent", "the step Si–Si + HF → Si–F + H–Si, at the O vacancy of amorphous SiO₂ in a stack of amorphous SiO₂ on amorphous InGaZnO₄, by its depth at interface 2, amorphous InGaZnO₄ over amorphous SiO₂"], "model": "The clean cell has 245 atoms and is 11.0 × 11.0 Å in the plane. It repeats 14 Å of amorphous InGaZnO₄ and 12 Å of amorphous SiO₂, with no vacuum. The periodic stack has 14 Å of amorphous InGaZnO₄ and 12 Å of amorphous SiO₂, with two abrupt interfaces and no hydrogen. Both glasses were melted and quenched together, with walls to keep their cations from mixing, on the learned potential NEP89, and then annealed on the learned potential PET-MAD, while a restraint kept the layers from polarising along the normal. This one was chosen from 8 that r²SCAN relaxed, by their energies, gaps, built-in fields and odd coordinations. r²SCAN aged it by keeping whichever of 644 local disturbances lowered it, and relaxed its atoms and its period at a fixed area. The disorder of so small a cell leaves a built-in field of about 0.6 V/nm in the amorphous SiO₂, in r²SCAN. It is one model of many possible local structures.", "method": "Plane-wave PAW DFT in our DFT code, with waves that fade out about a cutoff of 510 eV and end at 561, the one k-point (¼, ¼, ¼) and 0.01 eV of Gaussian smearing. A model of springs sketched routes for this step, with its possible partners and the sides from which they meet. A learned potential followed those, and proposed 3 routes. The meta-GGA r²SCAN took a single point at each one's top, and relaxed the ends of each, with all atoms free in a fixed lattice. It ran a climbing-image nudged elastic band of five inner images on 2 of them, and the one with about the lowest top is given, with a preference for the named bonds and for low ends. The screened hybrid HSE06 then relaxed that route's ends and band again. The values in the double range-separated hybrid HISS are single points on HSE06's structures. The values in r²SCAN+rVV10 and the GGA RPBE are single points on r²SCAN's structures. The periodic images of each stage's fitted dipole are removed by this study's own model of layered dielectrics. Every functional's start, top and end were solved with a search for lower electronic states. This is one step at one site of one model, and another mechanism can be lower. The energies have no vibrations, tunnelling or temperature.", "known_errors": "Against 10 measured activation energies of H₂'s reaction with dangling bonds and of the H's loss, with zero-point terms, HSE06 was 0.35 eV off on average (16% of their size). That missed our marks, but beat predicting no change between like cases. The others' mean misses were: HISS 0.36 eV (17%), r²SCAN 0.39 eV (18%). At the Si and Ge of a channel, its barriers counted from H₂ in the gas were on average 0.33 eV too low (21%), and its energies to free an H atom 0.48 eV too high (18%). Some of the measured barriers count from H₂ dissolved in the oxide, which could move that first error by 0.1 eV (6%) either way. Those are all in Si, SiGe, SiC or SiO₂, and no other material's, passivant's or step's energy was checked. In 162 cases drawn at random, a wider search from another seed found a top over 0.1 eV lower in r²SCAN for 11, by up to 1.05 eV (65% of its barrier). In 124 cases, VASP's r²SCAN barrier on the same structures differed by 0.01 eV on average (0.9%). A site alone was relaxed once from the clean stack's structure, with no search for lower forms. ", "notes": ["The two paths differ in whether Zn51–O103 changes, so some of the functionals' spread may come from that."], "conventions": "The reaction energy is the end's less the start's. Each is this route's own local minimum, with the reactants or the products side by side, and their lowest form can lie well under it. Atoms keep their numbers in the clean stack, but for added ones and the site's own H, which follow those, and z runs across the layers. Each near atom is given in one periodic image, so a bond may cross the cell's edge. An IAO charge is an atom's charge in our DFT code's intrinsic atomic orbitals.", "bonds_in_HSE06": {"broken": ["Si152–Si154", "F246–H247"], "formed": ["In34–O103", "Si152–F246", "Si154–H247"]}, "barrier_eV": {"HSE06": 1.44, "HISS": 1.55}, "reverse_barrier_eV": {"HSE06": 2.85, "HISS": 3.22}, "reaction_energy_eV": {"HSE06": -1.41, "HISS": -1.67}, "agreement_of_the_functionals": {"spread_of_the_barrier": "0.21 eV, or 15% of HSE06's barrier", "all_give_the_reaction_energy_one_sign": true}, "paths": {"HSE06": {"distance_along_it_angstrom": [0.0, 0.9, 1.85, 2.79, 3.93, 5.0, 6.19], "uncorrected_energy_eV": [0.0, 0.09, 0.65, 1.44, -0.85, -1.37, -1.41], "lengths_angstrom": {"In34–O103": [2.79, 2.67, 2.5, 2.41, 2.32, 2.31, 2.34], "Si152–Si154": [2.45, 2.48, 2.62, 2.89, 3.34, 3.66, 3.73], "Si152–F246": [2.97, 2.73, 2.42, 1.95, 1.61, 1.59, 1.59], "Si154–H247": [3.39, 2.73, 2.35, 1.89, 1.43, 1.44, 1.43], "F246–H247": [0.93, 0.93, 0.93, 1.07, 1.86, 2.0, 2.03]}}}, "rates": {"about": "Estimates as (kT/h) exp(−barrier/kT), with any zero-point term above, and with no entropy or tunnelling. They are for atoms that already lie as at that end, so the supply of a reactant isn't in them. A barrier under 0.15 eV has none, nor has a path with no top between its ends, or an end that is held or that lies over a dip. The isotope ratio is from the harmonic partition functions of the modes above. An error of 0.1 eV is a factor of 18 at 125 °C, and of 6 at 400 °C.", "forward at 125 °C": {"log10_per_second": {"HSE06": -3.5, "HISS": -4.9}, "spread_in_decades": 2.7, "rate_over_that_with_D_for_every_moving_H": 3.9}, "forward at 400 °C": {"log10_per_second": {"HSE06": 3.4, "HISS": 2.6}, "spread_in_decades": 1.6, "rate_over_that_with_D_for_every_moving_H": 2.5}, "reverse at 125 °C": {"log10_per_second": {"HSE06": -21.9, "HISS": -26.6}, "spread_in_decades": 12.1, "rate_over_that_with_D_for_every_moving_H": 2.5}, "reverse at 400 °C": {"log10_per_second": {"HSE06": -7.5, "HISS": -10.2}, "spread_in_decades": 7.1, "rate_over_that_with_D_for_every_moving_H": 1.8}}, "electrons_in_HSE06": {"gap of amorphous InGaZnO₄, eV": 2.62, "start": {"iao_charges": {"F246": -0.5, "H247": 0.47, "Si154": 1.3, "Si152": 1.41}, "localised orbitals over the valence edge of amorphous InGaZnO₄": [{"eV": 0.11, "spin": "both", "filling": 1.0, "largest_shares": {"Si154": 0.22, "Si152": 0.19, "O222": 0.1, "O217": 0.09}}]}, "top": {"iao_charges": {"F246": -0.45, "H247": 0.29, "Si154": 1.21, "Si152": 1.63}, "localised orbitals over the valence edge of amorphous InGaZnO₄": [{"eV": 0.66, "spin": "both", "filling": 1.0, "largest_shares": {"H247": 0.22, "Si154": 0.21, "F246": 0.12, "O222": 0.08}}]}, "end": {"iao_charges": {"F246": -0.54, "H247": -0.19, "Si154": 1.52, "Si152": 1.85}}}, "ends_in_HSE06": {"start": [{"atom": "F246", "bonds_angstrom": {"H247": 0.934}}, {"atom": "H247", "bonds_angstrom": {"F246": 0.934}}, {"atom": "Si154", "bonds_angstrom": {"O71": 1.651, "O138": 1.653, "O93": 1.654, "Si152": 2.453}, "bond_angles_degrees": [96.7, 99.2, 100.4, 111.1, 119.3, 127.5]}, {"atom": "Si152", "bonds_angstrom": {"O222": 1.646, "O217": 1.66, "O118": 1.664, "Si154": 2.453}, "bond_angles_degrees": [95.7, 102.9, 104.7, 108.0, 113.6, 130.5]}], "end": [{"atom": "F246", "bonds_angstrom": {"Si152": 1.586}}, {"atom": "H247", "bonds_angstrom": {"Si154": 1.434}}, {"atom": "Si154", "bonds_angstrom": {"H247": 1.434, "O93": 1.615, "O71": 1.635, "O138": 1.637}, "bond_angles_degrees": [100.6, 105.1, 107.3, 111.6, 113.2, 118.3]}, {"atom": "Si152", "bonds_angstrom": {"F246": 1.586, "O222": 1.622, "O217": 1.634, "O118": 1.659}, "bond_angles_degrees": [97.5, 107.6, 108.1, 109.6, 114.6, 119.2]}]}, "near_atoms_in_HSE06_angstrom": {"start": {"H247": [0.31, -0.09, -2.03], "F246": [0.8, -0.56, -1.4], "Si154": [-1.05, 1.22, 0.79], "Si152": [1.13, 0.29, 1.43], "O93": [-1.52, 1.15, -0.8], "O217": [2.03, 1.55, 0.83], "O118": [1.79, -1.21, 1.14], "O126": [1.08, 2.63, -1.27], "O222": [1.15, 0.39, 3.08], "O138": [-2.51, 0.96, 1.51], "O71": [-0.87, 2.79, 1.28], "O96": [-0.1, 1.23, -3.2], "Si160": [2.07, 2.92, -0.05], "O211": [-2.11, -1.66, 2.72], "Si173": [0.99, 2.37, -2.85], "Si166": [-2.88, 1.66, -1.53], "Si153": [2.17, -2.61, 1.91], "O240": [-0.54, -2.24, -3.49], "Zn43": [-3.03, -0.08, 3.03], "O213": [1.17, -2.73, 3.2], "O113": [1.36, -3.68, -2.22], "O124": [1.56, 4.23, 0.76], "O84": [2.34, 1.75, -3.44], "Si146": [-1.44, 1.32, -4.12], "O82": [-3.22, 3.12, -0.84], "In21": [-3.08, 3.02, 1.73], "Zn42": [-0.38, 3.66, 3.01], "In29": [1.0, -1.14, 4.56], "O193": [-1.71, -0.17, -4.61], "O132": [4.93, 0.65, 0.57], "O90": [3.79, 1.59, 2.9], "Zn59": [2.1, 1.71, 4.32], "O103": [3.77, -2.66, 2.34], "In34": [5.42, -4.8, 1.65]}, "top, those over 0.1 Å from the start": {"H247": [0.0, 0.0, 0.0], "F246": [0.87, -0.46, -0.43], "Si154": [-1.2, 1.27, 0.71], "Si152": [1.38, 0.15, 1.35], "O93": [-1.67, 1.25, -0.88], "O118": [2.28, -1.25, 1.33], "O222": [1.08, 0.31, 2.95], "O138": [-2.65, 1.0, 1.45], "O71": [-0.96, 2.8, 1.26], "O96": [-0.19, 1.3, -3.25], "Si166": [-3.01, 1.74, -1.64], "Si153": [2.35, -2.74, 2.0], "O213": [1.27, -2.78, 3.2], "O82": [-3.33, 3.19, -0.94], "O103": [3.93, -2.98, 2.48]}, "end, those over 0.1 Å from the start": {"H247": [-0.33, 0.95, 1.03], "F246": [0.57, -0.79, 0.48], "Si154": [-1.47, 1.68, 0.57], "Si152": [1.68, -0.13, 1.39], "O93": [-1.79, 1.45, -0.99], "O217": [2.16, 1.26, 0.69], "O118": [2.73, -1.42, 1.42], "O126": [0.98, 2.51, -1.21], "O222": [1.22, 0.16, 2.92], "O138": [-2.83, 1.23, 1.36], "O71": [-1.31, 3.22, 1.11], "O96": [-0.24, 1.3, -3.26], "Si160": [2.06, 2.72, -0.05], "O211": [-2.09, -1.64, 2.61], "Si173": [0.85, 2.38, -2.82], "Si166": [-3.14, 1.81, -1.82], "Si153": [2.48, -2.92, 2.06], "Zn43": [-2.98, -0.02, 2.79], "O213": [1.3, -2.84, 3.16], "O113": [1.25, -3.66, -2.23], "O124": [1.54, 3.91, 0.94], "O84": [2.23, 1.86, -3.45], "Si146": [-1.51, 1.32, -4.25], "O82": [-3.55, 3.27, -1.29], "In21": [-3.34, 3.24, 1.92], "Zn42": [-0.49, 3.67, 2.92], "O193": [-1.76, -0.18, -4.72], "O132": [4.97, 0.77, 0.56], "O90": [3.69, 1.45, 2.91], "Zn59": [2.09, 1.61, 4.24], "O103": [3.99, -3.23, 2.74]}}, "run_times": ["r²SCAN relaxation in our DFT code (245 atoms): 102 s on 16 vCPUs (AMD EPYC).", "r²SCAN single point with a search for lower states in our DFT code, 5 runs (244 to 246 atoms): 126 to 587 s each on 16 vCPUs (AMD EPYC, Intel Xeon).", "sketches of the reaction's routes from a model of springs: 5 s on 2 vCPUs (AMD EPYC).", "searches for saddles and their ends with a learned potential, and not DFT (246 atoms): 38 s on one shared H100.", "r²SCAN single point in our DFT code, 3 runs (246 atoms): 46 to 108 s each on 16 vCPUs (AMD EPYC, Intel Xeon).", "r²SCAN relaxation of a reaction's end in our DFT code, 7 runs (244 to 246 atoms): 99 to 210 s each on 16 vCPUs (AMD EPYC, Intel Xeon).", "r²SCAN elastic band in our DFT code, 2 runs (246 atoms): 746 to 1,870 s each on 16 vCPUs (AMD EPYC, Intel Xeon).", "HSE06 relaxation in our DFT code (245 atoms): 22 s on one H200.", "HSE06 single point with a search for lower states in our DFT code, 5 runs (244 to 246 atoms): 33 to 41 s each on one H200.", "HSE06 relaxation of a reaction's end in our DFT code, 2 runs (246 atoms): 15 to 24 s each on one H200.", "HSE06 elastic band in our DFT code (246 atoms): 2,701 s on 32 vCPUs (Intel Xeon).", "HSE06 relaxation of a reaction's end in our DFT code (244 atoms): 844 s on 16 vCPUs (Intel Xeon).", "HISS single point with a search for lower states in our DFT code, 5 runs (244 to 246 atoms): 52 to 70 s each on one H200.", "RPBE single point with a search for lower states in our DFT code, 5 runs (244 to 246 atoms): 87 to 229 s each on 16 vCPUs (AMD EPYC, Intel Xeon).", "r²SCAN+rVV10 single point with a search for lower states in our DFT code, 5 runs (244 to 246 atoms): 99 to 188 s each on 16 vCPUs (AMD EPYC).", "r²SCAN displacements of hydrogen in our DFT code, 3 runs (246 atoms): 222 to 481 s each on 16 vCPUs (Intel Xeon)."]}